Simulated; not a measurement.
{"formula": "La4GeBiN", "space_group": "Cmcm", "property": "Bader charges", "method": {"name": "r²SCAN+rVV10, with Bader's analysis of the density", "program": "our DFT code", "known_error": "In our tests on over 100 crystals, our DFT code's and VASP's mean charges of an element differed by 0.01 e in the median, and by about 0.3 e at most, in perchlorates, where our DFT code's match a calculation with all the electrons."}, "notes": ["Sites are numbered by element in the order of the structure's list, and are given only where an element's atoms differ by 0.05 e or more.", "A Bader charge is not an oxidation state: in a salt it's usually smaller, and in an alloy it also counts how the atoms share the space.", "Our own script averages the atoms' charges, and gives any maximum of the density on a bond between two like atoms of a non-metal or metalloid to those atoms.", "Electrons between the atoms, as in an electride, count as an atom's unless the density has a maximum there.", "The values leave out spin–orbit coupling.", "The remaining notes are on the crystal's structure and ground state.", "r²SCAN+rVV10 can give a metal moments that are too large, or that the real one lacks, and can choose the wrong order."], "structure": {"cell": {"a": 6.813, "b": 17.512, "c": 6.806}, "sites": [["La", "4c", 0, 0.065, 0.25], ["La", "4c", 0, 0.416, 0.25], ["La", "8d", 0.25, 0.25, 0], ["Ge", "4c", 0, 0.8857, 0.25], ["Bi", "4c", 0, 0.6082, 0.25], ["N", "4c", 0, 0.2798, 0.25]], "relaxed_in": "r²SCAN+rVV10", "starting_structure": "a calculated one from the Alexandria database"}, "values": {"mean_charges_e": {"La": 1.39, "Ge": -2.01, "Bi": -1.77, "N": -1.77}, "charges_of_unlike_sites_e": {"La1": 1.29, "La2": 1.55, "La3": 1.36}, "mean_basin_volumes_Å3": {"La": 25.3, "Ge": 41.2, "Bi": 45.8, "N": 15.0}}, "ground_state": {"method": "r²SCAN+rVV10", "program": "our DFT code", "energy_above_hull_meV_per_atom": 81, "magnetic_order": "ferromagnetic"}, "run_times": {"this_property": ["Our DFT code, r²SCAN+rVV10 single point with Bader charges (14 atoms, 200 k-points, spin-polarised): 81 s on 16 vCPUs (Intel Xeon)."]}}